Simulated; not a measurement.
{"step": "SiH3SiH2SiH2* → SiH3SiH2* + SiH2*", "face": "tetragonal WSi₂(112)", "about": "Part of a network of reactions for the thermal atomic layer deposition of WSi2 on itself. The slab was cut from the crystal at rev-vdW-DF2's lattice (a = 3.226, c = 7.858 Å), and is 8.4 Å thick, with its lowest 57% of atoms held and Si outermost. In rev-vdW-DF2 it had the lowest surface energy of 19 endings of 9 low-index faces that aren't polar, each in its smallest cell, at chemical potentials midway between those of the film's equilibria with its two neighbouring solids. In rev-vdW-DF2's tests of this slab with Cl, CO and an adatom, a finer k-mesh than the energies' moved an energy of adsorption by up to 0.005 eV (0.3%), a wider cell (where the site was the same) by 0.04 eV (2.4%), and more held layers by 0.09 eV (5.5%), where the percentages are of those energies' mean size. Its outer atoms shift off their symmetric places, in patterns that lie within 0.02 eV a cell of one another. The film is taken to be this form of the crystal, though it may grow in another, or be amorphous.", "method": "Plane-wave PAW DFT in our DFT code. rev-vdW-DF2 made the structures and vibrations, from starts that learned potentials proposed, and r²SCAN+rVV10, optB88-vdW and RPBE are single points on those structures. optB88-vdW is close kin to rev-vdW-DF2, so their agreement shows little, and RPBE has no dispersion, so it binds large fragments too weakly. A star marks what is adsorbed. Each fragment is alone in its cell on a clean face, where a film that grows is crowded and rough. Energies are electronic, with no zero-point energy unless they say so. The slab is W24Si60, with its lowest 48 atoms held, in a cell of 1.24 nm² by 25 Å, with a dipole correction. Its k-mesh is 2×2 shifted for structures and 3×3 for energies, which are extrapolated from a Gaussian smearing of 0.2 eV. Each energy had a search for lower electronic states. rev-vdW-DF2's also tested for a magnet, and the other methods have spin only where it found one. Wavenumbers are with the slab held still, so by the reduced mass the stretch of a bond to one of its atoms is too low, by up to about half where that atom is much the lighter. Reactants and products are each at their lowest found, and apart, from runs that aren't among those timed here. Atoms count as bonded within 1.22 times the sum of their covalent radii plus 0.1 Å, and hollows of different stacking aren't told apart.", "search": "The learned potential PET-MAD began 18 scans and 40 guesses with the bonds half made, and refined the lowest, which it also tried at 24 other places. Another learned potential climbed from 32 copies of the lowest tops. DFT tried 2 of the lowest paths, and a lower one may exist. Moves between sites and conformers are taken to be faster than the step. One calculator jumped between all these structures, which is the likely cause of any warning on its trajectory's energy.", "known_errors": ["Against 15 barriers of small molecules on Ru, Rh, Ir and NiAl, derived from measurements (three are those of functionals that match molecular beams, one of them RPBE), the mean absolute error was 0.41 eV (46% of the mean size) in rev-vdW-DF2, 0.50 (55%) in r²SCAN+rVV10, 0.35 (39%) in optB88-vdW and 0.16 (18%) in RPBE. On average rev-vdW-DF2 put the 7 from the gas 0.56 eV (77%) too low, the 5 splittings on the surface 0.29 eV (31%) too low and the 3 recombinations 0.28 eV (22%) too high. In rev-vdW-DF2, 29 differences between them of over 0.2 eV (0.87 on average) were 58% off, and 86% had the right sign. So rev-vdW-DF2 missed our pass mark (0.2 eV and 25%, with differences under 50% off and 85% right in sign). RPBE met it. Trends between faces are barely tested. No measured case had a halogen, a precursor or a large ligand, or was on Mo or a silicide.", "A random 162 steps were searched again on PET-MAD alone, about three times as hard and from another seed. In rev-vdW-DF2 its top was over 0.1 eV lower (about 14% of a typical barrier) in 24, and that much higher in 11. Only 10 of the lower ones were converged saddles that lead to the products, and those were at most 0.5 eV lower.", "As a test of the program alone, VASP made r²SCAN+rVV10 single points on the same structures for 1099 steps of smaller fragments without spin. Its barriers differed from our DFT code's by a mean 0.004 eV (0.6% of their mean size), and by at most 0.03."], "outcome": "The top is a saddle that was converged on DFT's forces, with a negative curvature along its mode. DFT relaxations from its two sides gave the structures before and after it. Those could stop at 0.05 eV/Å, so either may be a shelf and no true minimum.", "top_above_the_reactants_eV": {"rev-vdW-DF2": 0.67, "r²SCAN+rVV10": 0.68, "optB88-vdW": 0.74, "RPBE": 0.79, "range": "0.12 eV, 17% of their mean size (0.07 eV without RPBE)"}, "reaction_energy_eV": {"rev-vdW-DF2": -0.56, "r²SCAN+rVV10": -0.69, "optB88-vdW": -0.48, "RPBE": -0.47, "range": "0.22 eV, 40% of their mean size (0.21 eV without RPBE)", "signs": "agree"}, "rates": {"about": "By transition-state theory, at kT/h over the highest in free energy of the top and the two sides, with no tunnelling, diffusion or count of equivalent paths. Where two fragments meet, a constant is per site, and is to be multiplied by both coverages. The adsorbate's atoms vibrate harmonically on a rigid slab, with imaginary modes and those under 50 cm⁻¹ raised to that, which understates the entropy of what is loosely bound.", "°C": [200, 300, 400], "forward": {"rev-vdW-DF2_zero_point_change_to_the_top_eV": -0.02, "rev-vdW-DF2_prefactor_over_the_top_at_300_°C_per_s": "4.0e+12", "log10_rate_constant_per_s": {"rev-vdW-DF2": [5.7, 6.9, 7.8], "r²SCAN+rVV10": [5.5, 6.8, 7.7], "optB88-vdW": [4.9, 6.3, 7.2], "RPBE": [4.4, 5.8, 6.9], "range": [1.3, 1.1, 0.9], "range_without_RPBE": [0.8, 0.6, 0.6]}}, "backward": {"rev-vdW-DF2_zero_point_change_to_the_top_eV": -0.01, "rev-vdW-DF2_prefactor_over_the_top_at_300_°C_per_s": "5.4e+12", "log10_rate_constant_per_s": {"rev-vdW-DF2": [-0.3, 2.0, 3.6], "r²SCAN+rVV10": [-1.7, 0.8, 2.6], "optB88-vdW": [-0.1, 2.1, 3.7], "RPBE": [-0.6, 1.8, 3.4], "range": [1.6, 1.3, 1.1], "range_without_RPBE": [1.6, 1.3, 1.1]}}}, "in_rev-vdW-DF2": {"apart": {"SiH3SiH2SiH2*": "Si to 1 Si", "SiH2*": "Si to 1 Si and 1 W", "SiH3SiH2*": "Si to 1 Si"}, "along_the_path": {"before": {"eV_against_the_top_on_the_structures_mesh": -0.62, "parting_Si1–Si4_Å": 2.35, "bonded": "Si to 1 Si"}, "top": {"eV_against_the_top_on_the_structures_mesh": 0.0, "parting_Si1–Si4_Å": 2.41, "bonded": "Si to 1 Si and 1 W"}, "after": {"eV_against_the_top_on_the_structures_mesh": -1.15, "parting_Si1–Si4_Å": 3.57, "bonded": "Si to 1 Si and 1 W; Si to 1 Si"}}, "at_the_top": {"bonds_to_the_slab_Å": {"Si1–Si(s)": [2.42], "Si1–W(s)": [3.0]}, "own_bonds_Å": {"Si1–H2": 1.5, "Si1–H3": 1.5, "Si1–Si4": 2.41, "Si4–H5": 1.5, "Si4–H6": 1.5, "Si4–Si7": 2.35, "Si7–H8": 1.5, "Si7–H9": 1.49, "Si7–H10": 1.5}, "bader_charge_e": 0.01, "bader_charges_e": {"Si1": 1.24, "Si4": 1.23, "Si7": 1.99}, "work_function_eV": {"clean": 4.63, "with_it": 4.43}, "d_band_centre_of_the_bonded_atoms_when_clean_eV": -0.31, "largest_move_of_a_slab_atom_Å": 0.24, "wavenumbers_cm-1": "97i 39 44 62 84 99 125 242 317 333 386 422 459 482 581 610 643 685 834 836 885 899 908 2096 2105 2127 2129 2134 2142 2150", "structure_Å": "Si1 0.00 0.00 1.72; H2 1.38 -0.11 2.29; H3 -0.65 1.31 2.03; Si4 -1.30 -1.50 3.09; H5 -1.06 -2.92 2.70; H6 -0.74 -1.30 4.47; Si7 -3.59 -0.97 3.13; H8 -4.13 -1.38 4.47; H9 -4.36 -1.68 2.07; H10 -3.77 0.50 2.97; W(s) 0.66 0.47 -1.17; Si(s) -0.66 -1.41 -0.14"}}, "run_times": ["a search for a fragment's poses with the learned potential PET-MAD (94 atoms): 412 s on 16 vCPUs (AMD EPYC).", "a search for a step's saddles with the learned potential PET-MAD (94 atoms): 949 s on 16 vCPUs (AMD EPYC).", "rev-vdW-DF2 search for a saddle and its ends in our DFT code, with the learned potential PET-MAD choosing the steps (94 atoms): 573 s on 16 vCPUs (AMD EPYC).", "rev-vdW-DF2 relaxation of a slab in our DFT code (84 atoms): 26 s on 16 vCPUs (AMD EPYC).", "rev-vdW-DF2 single point on a slab in our DFT code, with a search for lower electronic states, 3 runs (84 to 94 atoms): 16 to 218 s each on 16 vCPUs (AMD EPYC).", "r²SCAN+rVV10 single point on a slab in our DFT code, with a search for lower electronic states, 2 runs (84 to 94 atoms): 82 to 85 s each on 16 vCPUs (AMD EPYC).", "optB88-vdW single point on a slab in our DFT code, with a search for lower electronic states, 2 runs (84 to 94 atoms): 29 to 49 s each on 16 vCPUs (AMD EPYC).", "RPBE single point on a slab in our DFT code, with a search for lower electronic states, 2 runs (84 to 94 atoms): 19 to 43 s each on 16 vCPUs (AMD EPYC).", "searches for saddles and their ends with a learned potential, and not DFT (94 atoms): 19 s on one shared H100.", "rev-vdW-DF2 force constants of an adsorbate by finite differences in our DFT code, 2 runs (94 atoms): 337 to 398 s each on 16 vCPUs (AMD EPYC)."]}